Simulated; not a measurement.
{"formula": "MnSbSe2", "space_group": "P2_1/m", "property": "Mössbauer parameters", "of": {"nucleus": "121Sb"}, "method": {"name": "r²SCAN+rVV10", "program": "dft", "known_error": "In our tests its isomer shifts missed 16 measured ones by 0.5 mm/s on average, and its quadrupole couplings missed 83 measured ones of various elements, three of them Sb's, by 10% in the median."}, "notes": ["The parameters are for atoms at rest. Velocities are for the γ ray of 37.13 keV. The coupling is eQVzz, for the ground level's tabulated quadrupole moment Q of −543 mb (Stone, IAEA, INDC(NDS)-0833, 2021).", "The hyperfine field rests on the calculated magnetic order, leaves out its orbital and dipolar parts, and isn't given as a value. At Sb in Pd₂MnSb it was 15% too large (Phys. Rev. C 13, OSTI 7362589).", "The isomer shift is against InSb, from the density at the nucleus by a straight line that is fitted to the measured shifts of 16 sites. In our tests that line put InSb itself at +0.47 mm/s, and not at zero. How well it ranks similar crystals hasn't been tested.", "Spin–orbit coupling is left out, which can move the gradients at and beside Sb. In our tests it moved some heavy elements' by next to nothing, and Bi's in Bi₂Se₃ by over half.", "The gradients are those of the magnetic state, whose order, uneven filling of the orbitals or slight distortion can give a site a gradient or an asymmetry that the structure's symmetry forbids.", "The remaining notes are on the crystal's structure and ground state.", "Without a U, r²SCAN+rVV10 can turn an insulating sulfide or selenide with moments into a metal, as r²SCAN did GaV₄S₈ in our tests, though most such metals had no gap in HSE06 either.", "r²SCAN+rVV10 can give a metal moments that are too large, or that the real one lacks, and can choose the wrong order."], "caution": "The crystal's structure or ground state is in some doubt; see the notes after the results.", "structure": {"cell": {"a": 6.181, "b": 3.885, "c": 8.464, "beta": 102.28}, "sites": [["Mn", "2e", 0.2146, 0.25, 0.4925], ["Sb", "2e", 0.3461, 0.25, 0.0359], ["Se", "2e", 0.5404, 0.25, 0.3466], ["Se", "2e", 0.9648, 0.25, 0.6849]], "relaxed_in": "r²SCAN+rVV10", "starting_structure": "a calculated one from the Alexandria database"}, "values": {"sites": {"Sb": {"isomer_shift_mm_per_s": -3.75, "quadrupole_coupling_mm_per_s": -11.4, "Vzz_1e21_V_per_m2": 26.0, "asymmetry": 0.3, "Vzz_axis": "towards a neighbouring Se", "contact_hyperfine_field_T": null}}}, "ground_state": {"method": "r²SCAN+rVV10", "program": "dft", "energy_above_hull_meV_per_atom": 87, "magnetic_order": "antiferromagnetic"}, "notes_on_the_results": {"notes": ["At Sb the calculation gives a contact hyperfine field of size 11.1 T.", "By Löwdin's projections, Sb's valence shell holds 1.84 s and 2.90 p electrons, of which the p orbital along the axis of Vzz holds 0.80 electrons, and the two across it 1.05 each on average. These counts move charge from anions to cations, so they compare only between sites with like neighbours, and to about 0.03 electron. In our tests such counts followed large changes of a gradient, but not always those of about 10%. In a few test crystals an s electron was worth about −19 mm/s of shift, and a p electron +1.", "The remaining notes are on the crystal's structure and ground state.", "Against the structure on which the magnetic orders were first compared, the lowest one's relaxation strains the crystal by up to 1.4% and shifts atoms by up to 0.07 Å."]}, "run_times": {"this_property": ["r²SCAN+rVV10 single point with electric field gradients, 2 runs (16 atoms, spin-polarised): 76 s (216 k-points) and 3.0 min (480 k-points) on 16 vCPUs (Intel Xeon).", "r²SCAN+rVV10 single point (16 atoms, 216 k-points, spin-polarised): 74 s on 16 vCPUs (Intel Xeon).", "Together these used 88 vCPU-minutes."]}}